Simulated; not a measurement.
{"formula": "Pr(HCO2)3", "space_group": "R3m", "property": "Pockels effect", "method": {"name": "r²SCAN perturbation theory for χ⁽²⁾, the Raman tensors, the Born charges and the vibrations at Γ, in a clamped cell at 0 K and at low optical frequency", "program": "Our DFT code, with our own scripts for combining those by Veithen, Gonze and Ghosez's formula", "known_error": "In our tests on ten bulk crystals with gaps over 1.5 eV in r²SCAN, a main entry was typically 16% from the measured one and 0.6 to 1.3 times it, but three or four times off against films of AlN and GaN, and other entries were rougher."}, "notes": ["r is in Voigt's notation, with x along a and z along c. Symmetry gives the entries that aren't listed, and all change sign in the inverted crystal.", "Each largest value is over all polarisations of the light and directions of the field. The field's sense, which isn't given, is the one that makes r positive, and its parts' signs follow that.", "A field E changes the refractive index n by −n³rE/2.", "The tests that give the known error had no compound of Pr.", "The remaining notes are on the crystal's structure and ground state.", "Pr is calculated as trivalent, with its 4f electrons held in the core, so their moment and levels are left out. Its PAW file is pslibrary's, regenerated with an added f projector that was set by agreement with VASP.", "Pr's filled 4f level can really lie above the anions' bands, and narrow the gap greatly.", "The gap in r²SCAN is usually too narrow, unless a real 4f level lies inside it."], "structure": {"cell": {"a": 10.645, "c": 4.115}, "sites": [["Pr", "3a", 0, 0, 0], ["H", "9b", 0.1613, 0.8387, 0.4599], ["C", "9b", 0.1803, 0.8197, 0.207], ["O", "9b", 0.1345, 0.8655, 0.9827], ["O", "9b", 0.2483, 0.7517, 0.1633]], "relaxed_in": "r²SCAN", "starting_structure": "a measured one from the Crystallography Open Database"}, "values": {"largest_r_pm_per_V": 3.74, "largest_n3r_pm_per_V": 18.6, "largest_n3r_over_the_permittivity_along_the_field_pm_per_V": 2.58, "of_the_largest_r": {"light_polarised": "at θ = 64° from z and φ = −30° from x", "field": "at θ = 84° from z and φ = −30° from x", "electrons_part_pm_per_V": 0.92, "ions_part_pm_per_V": 2.82, "clamped_permittivity_along_the_field": 7.24, "vibrations_that_give_most": [{"frequency_cm-1": 231, "part_pm_per_V": 2.15, "kinetic_energy": "52% on O, 26% on Pr and 13% on C"}, {"frequency_cm-1": 160, "part_pm_per_V": 0.69, "kinetic_energy": "39% on O, 35% on C and 22% on H"}]}, "r_pm_per_V": {"r22": -2.73, "r51": -1.91, "r33": 1.14, "r13": -0.76}, "electrons_parts_pm_per_V": {"r22": -1.15, "r51": -0.01, "r33": 0.32, "r13": -0.01}, "ions_parts_pm_per_V": {"r22": -1.59, "r51": -1.9, "r33": 0.82, "r13": -0.75}, "refractive_indices_for_light_polarised": {"across c": 1.712, "along c": 1.696}}, "ground_state": {"method": "r²SCAN", "program": "our DFT code", "energy_above_hull_meV_per_atom": 120, "magnetic_order_without_4f_moments": "none"}, "notes_on_the_results": {"notes": ["The electrons' response keeps r²SCAN's own gap, which is about 4.8 eV on its k-mesh, though a mesh can miss the band edges. The cell is clamped, as above its acoustic resonances, so the part that a piezoelectric strain adds is left out.", "The product n³r is largest for about the same light and field as r.", "The ratio of n³r to the clamped permittivity along the field is largest for about the same light and field as r."]}, "run_times": {"this_property": ["Our DFT code, r²SCAN DFPT Raman tensors and χ⁽²⁾ with their ground state (13 atoms, 4×4×4 k-mesh, 4×4×4 k-mesh for the field's response in a reduced basis): 2.6 min on 16 vCPUs (AMD EPYC).", "Our DFT code, r²SCAN DFPT Γ-point phonons, permittivity and Born charges with their ground state (13 atoms, 112 k-points): 2.4 min on 16 vCPUs (AMD EPYC).", "Together these used 80 vCPU-minutes."]}}